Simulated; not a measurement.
{"formula": "TmSb", "space_group": "Pm-3m", "property": "Mössbauer parameters", "of": {"nucleus": "121Sb"}, "method": {"name": "r²SCAN+rVV10", "program": "our DFT code", "known_error": "In our tests its isomer shifts missed 16 measured ones by 0.5 mm/s on average, and its quadrupole couplings missed 83 measured ones of various elements, three of them Sb's, by 10% in the median."}, "notes": ["The parameters are for atoms at rest. Velocities are for the γ ray of 37.13 keV.", "The isomer shift is against InSb, from the density at the nucleus by a straight line that is fitted to the measured shifts of 16 sites. In our tests that line put InSb itself at +0.47 mm/s, and not at zero. How well it ranks similar crystals hasn't been tested. Any hyperfine field from the 4f moments of Tm is left out.", "The values leave out spin–orbit coupling.", "The remaining notes are on the crystal's structure and ground state.", "Tm is calculated as trivalent, with its 4f electrons held in the core, so their moment and levels are left out. Its PAW file is pslibrary's, regenerated with an added f projector that was set by agreement with VASP.", "The ground state's values with spin–orbit coupling are our DFT code's without it, plus the changes that VASP finds in r²SCAN, since our DFT code can't add it with our PAW files that hold 4f electrons in the core."], "structure": {"cell": {"a": 3.726}, "sites": [["Tm", "1a", 0, 0, 0], ["Sb", "1b", 0.5, 0.5, 0.5]], "relaxed_in": "r²SCAN+rVV10", "starting_structure": "a calculated one from the Open Quantum Materials Database"}, "values": {"sites": {"Sb": {"isomer_shift_mm_per_s": 0.39, "quadrupole_coupling_mm_per_s": 0}}}, "ground_state": {"method": "r²SCAN+rVV10", "program": "our DFT code", "energy_above_hull_meV_per_atom": 444, "magnetic_order_without_4f_moments": "none"}, "notes_on_the_results": {"notes": ["By Löwdin's projections, Sb's valence shell holds 1.56 s and 3.78 p electrons. These counts move charge from anions to cations, so they compare only between sites with like neighbours, and to about 0.03 electron. In a few test crystals an s electron was worth about −19 mm/s of shift, and a p electron +1.", "The remaining notes are on the crystal's structure and ground state.", "The crystal lies 444 meV per atom above another structure of this formula, a measured one (COD 9008752) in space group Fm-3m."]}, "run_times": {"this_property": ["Our DFT code, r²SCAN+rVV10 single point with electric field gradients, 2 runs (2 atoms): 13 s (8,788 k-points) and 26 s (18,522 k-points) on 4 vCPUs (Intel Xeon).", "Our DFT code, r²SCAN+rVV10 single point (2 atoms, 4,394 k-points): 15 s on 4 vCPUs (Intel Xeon).", "Together these used 3.6 vCPU-minutes."]}}